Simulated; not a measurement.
{"formula": "K(H2SeO3)(HSeO3)", "space_group": "P2_1/c", "property": "refractive index and optical absorption", "method": {"name": "r²SCAN+rVV10 by independent particles, moved to HSE06's gap, without excitons, local fields, phonons or spin–orbit coupling", "program": "dft", "known_error": "In our tests on 54 crystals with direct gaps over 1.2 eV, it missed the refractive index measured below the gap by 3% on average, while Abbe numbers were about a quarter too high, and absorption near the edge was often only half the measured."}, "notes": ["Local fields would lower the index and the absorption most for light polarised perpendicular to its layers. In our tests on four layered semiconductors, that index less the one within the layers was 0.2 to 0.6 too high, so a large birefringence may be half the real one, and a small one many times too small or of the wrong sign.", "Coordinates of k are in the reciprocal axes of the conventional cell.", "The remaining notes are on the crystal's structure and ground state.", "The gap in r²SCAN+rVV10 is typically 20 to 30% too narrow, by our tests."], "structure": {"cell": {"a": 6.2, "b": 16.084, "c": 6.076, "beta": 91.46}, "sites": [["K", "4e", 0.2518, -0.0003, 0.3168], ["H", "4e", 0.0282, 0.6718, 0.0572], ["H", "4e", 0.2367, 0.5126, 0.3777], ["H", "4e", 0.4655, 0.1785, 0.5672], ["Se", "4e", 0.2142, 0.151, 0.8254], ["Se", "4e", 0.3001, 0.6525, 0.3163], ["O", "4e", 0.0713, 0.1116, 0.6111], ["O", "4e", 0.0929, 0.7076, 0.1833], ["O", "4e", 0.1405, 0.5644, 0.384], ["O", "4e", 0.3708, 0.0691, 0.8993], ["O", "4e", 0.4058, 0.2139, 0.6872], ["O", "4e", 0.4356, 0.6129, 0.1102]], "relaxed_in": "r²SCAN+rVV10", "starting_structure": "a calculated one from the Materials Project"}, "values": {"refractive_index_at_long_wavelengths": 1.72, "electronic_permittivity": 2.97, "refractive_index_at_589_nm": 1.75, "refractive_index_at_589_nm_by_polarisation": {"at 12° from c": 1.71, "at 14° from a": 1.77, "along b": 1.77}, "birefringence_at_long_wavelengths": 0.06, "birefringence_at_589_nm": 0.065, "abbe_number": 42, "onset_of_direct_absorption_at_1_per_μm_eV": 6.0, "onset_above_band_gap_eV": 0.05, "onset_of_direct_absorption_at_10_per_μm_eV": 6.09, "direct_absorption_at_589_nm_per_μm": 0, "efficiency_of_an_ideal_solar_cell_0.5_μm_thick_by_direct_absorption_percent": 0.0}, "ground_state": {"method": "r²SCAN+rVV10", "program": "dft", "energy_above_hull_meV_per_atom": 0, "magnetic_order": "none"}, "notes_on_the_results": {"notes": ["Every transition is moved up by 1.09 eV, which makes the least direct gap 6.00 eV, as in HSE06. The band gap in HSE06 is 5.95 eV, and without phonons nothing is absorbed between the two.", "The transition across r²SCAN+rVV10's least direct gap, at a point near k = (0.03, 0, −0.44), is weak: its Kane energy 2|p|²/m is 0.61 eV, as a mean over polarisations. That is summed over the 2 transitions within about 0.03 eV of the lowest. The first transition at that point whose mean Kane energy is 1 eV or more lies 0.34 eV higher. But absorption is strong just above that gap, so the transition across the least direct gap doesn't describe the edge.", "The polarisations' onsets lie close together: their spread, from where one reaches 1 per μm to where all do, is 0.05 eV.", "Up to 13 eV, the mean ε₂, smoothed by 0.1 eV, has peaks of 3.6 at 7.8 eV, 2.7 at 9.7 eV and 2.4 at 11.6 eV.", "The onsets share the error of HSE06's gap. In our tests on crystals other than halides to which it gave 4 to 6 eV, HSE06 missed 14 measured band gaps by 0.4 eV on average, nearly always too narrow, and 28 edges of absorption by as much, either way."]}, "run_times": {"this_property": ["HSE06 single point with band energies (48 atoms, 12 k-points, bands at 8 k-points): 40 s on 32 vCPUs (Intel Xeon).", "r²SCAN+rVV10 single point with independent-particle optics (48 atoms, 30 k-points, 294 bands, k·p interpolation between the k-points): 56 s on 16 vCPUs (AMD EPYC).", "r²SCAN+rVV10 single point with independent-particle optics (48 atoms, 30 k-points, 1 k-point for the optics, 86 empty bands): 41 s on 16 vCPUs (AMD EPYC).", "Together these used 47 vCPU-minutes."]}}